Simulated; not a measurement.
{"formula": "Ba3CuPtO6", "space_group": "C2/c", "property": "altermagnetism and spin splitting", "method": {"name": "r²SCAN+U (U = 3 eV on Cu)", "program": "dft", "known_error": "Its classing of a given order agreed with a second analysis for all 137 antiferromagnets in our tests, so it is as sure as the calculated order and structure."}, "notes": ["The values leave out spin–orbit coupling.", "The remaining notes are on the crystal's structure and ground state.", "In our tests on ten oxides and oxychlorides of divalent Cu, the gap in r²SCAN with a U missed measured ones by 0.4 eV on average, and was from 1.0 too narrow to 0.4 too wide.", "r²SCAN+U can choose the wrong magnetic order, or give one to a crystal that really has none.", "Where Cu is beyond divalent, the gap and the moments can be false: r²SCAN with a U gave both to LaCuO₃, whose films are paramagnetic metals (Wang et al., arXiv:2504.07369, 2025)."], "structure": {"cell": {"a": 9.672, "b": 10.227, "c": 6.988, "beta": 93.38}, "sites": [["Ba", "4e", 0, 0.1005, 0.25], ["Ba", "8f", 0.1823, 0.4248, 0.3785], ["Cu", "4e", 0, 0.6992, 0.25], ["Pt", "4c", 0.25, 0.25, 0], ["O", "8f", 0.0588, 0.3306, 0.0261], ["O", "8f", 0.1488, 0.0796, 0.9248], ["O", "8f", 0.2047, 0.3119, 0.7249]], "relaxed_in": "r²SCAN+U (U = 3 eV on Cu)", "starting_structure": "a guess, made by putting other elements into another crystal's structure, and relaxing or resizing it with learned potentials"}, "values": {"is_altermagnet": false, "largest_spin_moment_within_a_sphere_μB": 0.65}, "ground_state": {"method": "r²SCAN+U", "program": "dft", "energy_above_hull_meV_per_atom": 0, "magnetic_order": "antiferromagnetic"}, "notes_on_the_results": {"notes": ["In the calculated order, spins are opposed in all of the Cu–Cu pairs at 5.37 Å and in all at 5.89 Å. The real crystal's pattern can be another.", "It isn't an altermagnet, since an inversion takes one spin's atoms to the other's, which makes the two spins' bands the same at every k-point. None of the orders that were searched is one."]}}